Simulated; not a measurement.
{"series": "On α-AlF₃(01-12) at its sixfold site, BCl₃ hands one Cl after another to one Al atom", "what_changes": "the number that the atom has already", "about": "These values are gathered from the members' own records, and the series may have further members that aren't given here. A pair of members is compared in the methods that have both. The methods disagree on it if two put it in opposite orders, each by more than any stated margin, and it's otherwise too close to tell if one is within that margin. Signs are counted likewise. A percentage is null where the mean size is within the margin. Agreement between methods doesn't show that they're right.", "quantities": [{"quantity": "the adsorption energy, in eV", "methods_and_checks": ["A model of a step in thermal atomic layer etching. Materials and reagents are varied systematically, so this pair needn't be a known or workable etch. A star marks what is bound to the surface. Each gas is the one written molecule, though some would condense or form dimers, as those of Al and Ga do strongly. Plane-wave PAW DFT on slabs in the DFT code, with no zero-point terms. A learned potential proposed the structures, r²SCAN+rVV10 converged them, and any other method is a single point on those. This sort missed our check against the temperatures at which chlorosilanes begin to exchange Cl for F on fluoride powders, which tests only an order. Over 14 cases, the path's highest point over the free reagent in r²SCAN+rVV10 put 16 of 22 like pairs (73%) in the measured order, where the mark was 75% and chance gives 50%. No other reagent or sort of surface was tested. Si(CH₃)₄, which doesn't react, lay above SiCl₄ on 5 of the 5 fluorides that have both values, where the mark was 5 of 6. No single step's measured barrier was found. RPBE has no dispersion term, so can put a state that dispersion binds, as it does a large adsorbed molecule, far too high. The methods' agreement is therefore also counted without it. A search with twice the effort and another seed led DFT to a highest saddle or a product over 0.1 eV lower in 8 of 28 repeated cases (by up to 1.19 eV), and to another sort of outcome in 3. On bare oxides alone, it found a lower one in 4 of 7. "], "members": [{"member": "0", "note": "F* + BCl₃ → Cl* + BFCl₂. The gas is bound as an adduct, by its B to the surface's F. Its own record lists a doubt.", "r²SCAN+rVV10": -1.08, "HSE06-D3(BJ)": -0.98, "rev-vdW-DF2": -0.8, "RPBE": 0.17, "ωB97M-V": -1.07}, {"member": "1", "note": "F* + BCl₃ → Cl* + BFCl₂. The gas is bound as an adduct, by its B to the surface's F. Once the gas had left, the ligand moved to another atom. Its own record lists a doubt.", "r²SCAN+rVV10": -1.05, "HSE06-D3(BJ)": -0.96, "rev-vdW-DF2": -0.78, "RPBE": 0.23, "ωB97M-V": -1.05}, {"member": "2", "note": "F* + BCl₃ → Cl* + BFCl₂. The gas is bound as an adduct, by its B to the surface's F. The forms with several ligands are from one search alone. Its starting surface may be metastable. Its own record lists a doubt.", "r²SCAN+rVV10": -1.1, "HSE06-D3(BJ)": -1.03, "rev-vdW-DF2": -0.84, "RPBE": 0.17, "ωB97M-V": -1.11}], "agreement": {"margin": 0.03, "all methods but RPBE": {"on_each_member's_sign": {"agree": 3, "disagree": 0}, "on_each_pair's_order": {"agree": 1, "disagree": 0, "too_close_to_tell": 2}}, "all methods": {"on_each_member's_sign": {"agree": 0, "disagree": 3}, "on_each_pair's_order": {"agree": 1, "disagree": 0, "too_close_to_tell": 2}}, "HSE06-D3(BJ) against r²SCAN+rVV10": {"on_each_member's_sign": {"agree": 3, "disagree": 0}, "on_each_pair's_order": {"agree": 1, "disagree": 0, "too_close_to_tell": 2}, "mean_difference": 0.0867, "mean_absolute_difference_as_percent_of_the_mean_size": 8.0, "mean_absolute_difference_in_changes_between_members_as_percent_of_their_mean_size": 60.0}, "rev-vdW-DF2 against r²SCAN+rVV10": {"on_each_member's_sign": {"agree": 3, "disagree": 0}, "on_each_pair's_order": {"agree": 1, "disagree": 0, "too_close_to_tell": 2}, "mean_difference": 0.27, "mean_absolute_difference_as_percent_of_the_mean_size": 25.1, "mean_absolute_difference_in_changes_between_members_as_percent_of_their_mean_size": 40.0}, "ωB97M-V against r²SCAN+rVV10": {"on_each_member's_sign": {"agree": 3, "disagree": 0}, "on_each_pair's_order": {"agree": 1, "disagree": 0, "too_close_to_tell": 2}, "mean_difference": 0.0, "mean_absolute_difference_as_percent_of_the_mean_size": 0.6, "mean_absolute_difference_in_changes_between_members_as_percent_of_their_mean_size": 40.0}, "RPBE against r²SCAN+rVV10": {"on_each_member's_sign": {"agree": 0, "disagree": 3}, "on_each_pair's_order": {"agree": 1, "disagree": 0, "too_close_to_tell": 2}, "mean_difference": 1.27, "mean_absolute_difference_as_percent_of_the_mean_size": 117.6, "mean_absolute_difference_in_changes_between_members_as_percent_of_their_mean_size": 60.0}}}, {"quantity": "the reaction energy, in eV", "methods_and_checks": ["A model of a step in thermal atomic layer etching. Materials and reagents are varied systematically, so this pair needn't be a known or workable etch. A star marks what is bound to the surface. Each gas is the one written molecule, though some would condense or form dimers, as those of Al and Ga do strongly. Plane-wave PAW DFT on slabs in the DFT code, with no zero-point terms. A learned potential proposed the structures, r²SCAN+rVV10 converged them, and any other method is a single point on those. This sort missed our check against the temperatures at which chlorosilanes begin to exchange Cl for F on fluoride powders, which tests only an order. Over 14 cases, the path's highest point over the free reagent in r²SCAN+rVV10 put 16 of 22 like pairs (73%) in the measured order, where the mark was 75% and chance gives 50%. No other reagent or sort of surface was tested. Si(CH₃)₄, which doesn't react, lay above SiCl₄ on 5 of the 5 fluorides that have both values, where the mark was 5 of 6. No single step's measured barrier was found. RPBE has no dispersion term, so can put a state that dispersion binds, as it does a large adsorbed molecule, far too high. The methods' agreement is therefore also counted without it. A search with twice the effort and another seed led DFT to a highest saddle or a product over 0.1 eV lower in 8 of 28 repeated cases (by up to 1.19 eV), and to another sort of outcome in 3. On bare oxides alone, it found a lower one in 4 of 7. "], "members": [{"member": "0", "note": "F* + BCl₃ → Cl* + BFCl₂. Its own record lists a doubt.", "r²SCAN+rVV10": -0.25, "HSE06-D3(BJ)": -0.29, "rev-vdW-DF2": -0.21, "RPBE": -0.12, "ωB97M-V": -0.3}, {"member": "1", "note": "F* + BCl₃ → Cl* + BFCl₂. Once the gas had left, the ligand moved to another atom. A first search with the ligand held on the reacting atom put it 0.5 eV higher in r²SCAN+rVV10. Its own record lists a doubt.", "r²SCAN+rVV10": -0.26, "HSE06-D3(BJ)": -0.29, "rev-vdW-DF2": -0.21, "RPBE": -0.12, "ωB97M-V": -0.31}, {"member": "2", "note": "F* + BCl₃ → Cl* + BFCl₂. The forms with several ligands are from one search alone. Its starting surface may be metastable. The surface after is in the lowest form that was found with the ligand on that atom, and not the path's own. In that form, 1 Cl lies under the surface, and no way there was calculated. So that state's energy isn't that of binding on top. Its own record lists a doubt. ", "r²SCAN+rVV10": 0.73, "rev-vdW-DF2": 0.61, "RPBE": 0.51, "HSE06-D3(BJ)": 0.52, "ωB97M-V": 0.62}], "agreement": {"margin": 0.03, "all methods but RPBE": {"on_each_member's_sign": {"agree": 3, "disagree": 0}, "on_each_pair's_order": {"agree": 2, "disagree": 0, "too_close_to_tell": 1}}, "all methods": {"on_each_member's_sign": {"agree": 3, "disagree": 0}, "on_each_pair's_order": {"agree": 2, "disagree": 0, "too_close_to_tell": 1}}, "HSE06-D3(BJ) against r²SCAN+rVV10": {"on_each_member's_sign": {"agree": 3, "disagree": 0}, "on_each_pair's_order": {"agree": 2, "disagree": 0, "too_close_to_tell": 1}, "mean_difference": -0.0933, "mean_absolute_difference_as_percent_of_the_mean_size": 22.6, "mean_absolute_difference_in_changes_between_members_as_percent_of_their_mean_size": 18.2}, "rev-vdW-DF2 against r²SCAN+rVV10": {"on_each_member's_sign": {"agree": 3, "disagree": 0}, "on_each_pair's_order": {"agree": 2, "disagree": 0, "too_close_to_tell": 1}, "mean_difference": -0.01, "mean_absolute_difference_as_percent_of_the_mean_size": 16.9, "mean_absolute_difference_in_changes_between_members_as_percent_of_their_mean_size": 17.2}, "ωB97M-V against r²SCAN+rVV10": {"on_each_member's_sign": {"agree": 3, "disagree": 0}, "on_each_pair's_order": {"agree": 2, "disagree": 0, "too_close_to_tell": 1}, "mean_difference": -0.07, "mean_absolute_difference_as_percent_of_the_mean_size": 16.9, "mean_absolute_difference_in_changes_between_members_as_percent_of_their_mean_size": 6.1}, "RPBE against r²SCAN+rVV10": {"on_each_member's_sign": {"agree": 3, "disagree": 0}, "on_each_pair's_order": {"agree": 2, "disagree": 0, "too_close_to_tell": 1}, "mean_difference": 0.0167, "mean_absolute_difference_as_percent_of_the_mean_size": 39.5, "mean_absolute_difference_in_changes_between_members_as_percent_of_their_mean_size": 36.4}}}]}